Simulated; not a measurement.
{"formula": "NaLiNb2Se4", "space_group": "P-3m1", "property": "lattice thermal conductivity", "of": {"temperature_K": 600}, "method": {"name": "the phonons' Boltzmann equation with three-phonon, four-phonon and isotope scattering, and wave-like tunnelling between branches, on forces from r²SCAN", "program": "The DFT code, phono3py 4.13 and FourPhonon 1.3, with our own scripts for the force constants", "known_error": "In our test of r²SCAN near 300 K on 7 crystals with such strongly damped phonons, it was typically a factor of 1.4 from the measured value, and mostly too low."}, "notes": ["Na and Li are ordered here on sites with like surroundings, over which a real sample may mix them at random. The conductivity is the ordered model's. Scattering by disorder is left out, so the disordered alloy's may be several times lower, above all where it mixes unlike masses.", "The conductivity is a mean over directions, for the perfect lattice as it is at 0 K, whether or not that survives to this temperature.", "The force constants were fitted to the forces in 108 randomly displaced supercells, with Born charges found by perturbation theory with r²SCAN.", "The strongest bonds set the cubic forces' share, which says little of a loosely held atom.", "The carriers' medians are weighted by the heat that each mode carries, and that of the free path needn't be the product of the other two. These medians follow whichever modes still carry the heat, so more scattering can raise them.", "The carriers' speed along a direction is only its part that way, and the figures that name no direction are of the mean.", "Branches are counted from the lowest at each wavevector.", "The phonons' mesh has 1,445 wavevectors, and a listed mode's share of the heat is that of all its equivalent wavevectors together. The modes nearest Γ also stand for the longer waves that the mesh misses, so their shares, and those of the lowest frequencies, depend on the mesh.", "Tunnelling between branches is in the conductivity, and is left out of the shares of the heat and of the medians.", "An element's sites are numbered in the order in which the structure lists them.", "Wavevectors q are in the reciprocal axes of the conventional cell."], "caution": "Some of these results are doubtful; see the notes after them.", "values": {"conductivity_W_per_m_K": 3.9, "conductivity_by_axis_W_per_m_K": {"a": 5.3, "b": 5.3, "c": 1.1}, "isotopically_pure_conductivity_W_per_m_K": 4.0, "conductivity_in_100_nm_grains_W_per_m_K": 3.1, "conductivity_by_axis_within_one_100_nm_grain_W_per_m_K": {"a": 4.2, "b": 4.2, "c": 0.92}, "frequency_below_which_heat_is_carried_in_100_nm_grains_cm-1": {"50%": 98, "90%": 138}, "percent_of_heat_by_the_lowest_three_branches_in_100_nm_grains": 50, "lattice_thermal_diffusivity_mm2_per_s": 1.9, "isochoric_heat_capacity_MJ_per_m3_K": 2.1, "heat_carriers": {"median_free_path_nm": 12, "median_speed_km_per_s": 2.4, "median_lifetime_ps": 5.5, "percent_of_heat_capacity_that_carries_half_the_heat": 3.8}, "heat_carriers_along_the_best_direction": {"median_speed_km_per_s": 2.1, "median_lifetime_ps": 5.5, "percent_of_heat_capacity_that_carries_half_the_heat": 2.3}, "heat_carriers_along_the_worst_direction": {"median_speed_km_per_s": 0.99, "median_lifetime_ps": 4.8, "percent_of_heat_capacity_that_carries_half_the_heat": 0.96}, "frequency_below_which_heat_is_carried_cm-1": {"50%": 90, "90%": 130}, "percent_of_heat_by_frequency_cm-1": {"0 to 20": 7, "20 to 40": 16, "40 to 60": 7, "60 to 80": 12, "80 to 100": 19, "100 to 120": 25, "120 to 140": 8, "140 to 160": 1, "160 to 180": 3, "over 180": 3}, "percent_of_heat_by_branch": {"1": 13, "2": 23, "3": 20, "4": 10, "5": 14, "6": 12, "7 to 24": 8}, "modes_that_carry_the_most_heat": [{"branch": 3, "at": "q = (1/17, 0, 0)", "equivalent_wavevectors": 6, "frequency_cm-1": 33, "speed_km_per_s": 5.0, "lifetime_ps": 52, "percent_of_heat": 7.9}, {"branch": 2, "at": "q = (1/17, 0, 0)", "equivalent_wavevectors": 6, "frequency_cm-1": 20, "speed_km_per_s": 3.0, "lifetime_ps": 110, "percent_of_heat": 6.0}, {"branch": 2, "at": "q = (2/17, 0, 0)", "equivalent_wavevectors": 6, "frequency_cm-1": 38, "speed_km_per_s": 2.8, "lifetime_ps": 33, "percent_of_heat": 1.0}, {"branch": 5, "at": "q = (2/17, 1/17, 0)", "equivalent_wavevectors": 12, "frequency_cm-1": 82, "speed_km_per_s": 4.0, "lifetime_ps": 9.0, "percent_of_heat": 0.9}, {"branch": 5, "at": "q = (2/17, 0, 0)", "equivalent_wavevectors": 6, "frequency_cm-1": 64, "speed_km_per_s": 4.2, "lifetime_ps": 12, "percent_of_heat": 0.8}, {"branch": 3, "at": "q = (0, 0, 1/5)", "equivalent_wavevectors": 2, "frequency_cm-1": 21, "speed_km_per_s": 4.3, "lifetime_ps": 29, "percent_of_heat": 0.8}, {"branch": 2, "at": "q = (1/17, 1/17, 0)", "equivalent_wavevectors": 6, "frequency_cm-1": 34, "speed_km_per_s": 3.0, "lifetime_ps": 19, "percent_of_heat": 0.7}, {"branch": 5, "at": "q = (2/17, 1/17, 1/5)", "equivalent_wavevectors": 12, "frequency_cm-1": 82, "speed_km_per_s": 3.8, "lifetime_ps": 7.2, "percent_of_heat": 0.7}], "heat_capacity_weighted_anharmonic_linewidth_percent_of_frequency": 4.8, "that_linewidth_without_four_phonon_scattering_percent": 1.7, "cubic_forces_at_classical_thermal_displacements_percent_of_harmonic": 22, "four_phonon_percent_of_heat_carrying_phonons_scattering": 13, "tunnelling_percent_of_conductivity": 5}, "structure": {"cell": {"a": 3.545, "c": 14.196}, "sites": [["Na", "1a", 0, 0, 0], ["Li", "1b", 0, 0, 0.5], ["Nb", "2c", 0, 0, 0.2623], ["Se", "2d", "1/3", "2/3", 0.1463], ["Se", "2d", "1/3", "2/3", 0.3785]], "relaxed_in": "r²SCAN", "starting_structure": "a calculated one from the Open Quantum Materials Database"}, "ground_state": {"method": "r²SCAN", "program": "dft", "energy_above_hull_meV_per_atom": 1, "magnetic_order": "none"}, "notes_on_the_results": {"notes": ["The conductivity would be 17% higher without four-phonon scattering, and 1% lower in the relaxation-time approximation.", "Our own correction for the longest sound waves, which phono3py's mesh samples poorly, gives 8% of the conductivity.", "The grains' walls are taken to scatter every phonon. The conductivity in grains includes 0.18 W/(m K) of tunnelling, which was calculated again with the walls' scattering added to the modes' widths. The values by axis within one grain include tunnelling.", "Tunnelling isn't calculated again for the mean values without four-phonon scattering and with one isotope of each element, but is held at 0.18 W/(m K).", "By the fitted force constants, the lowest optical mode at Γ is 44 cm⁻¹, moving the atoms mostly perpendicular to c, with 60% of its kinetic energy on Se (31% on Se1 and 29% on Se2) and 40% on Nb; and the lowest mode of the waves that double the cell, at A, is 28 cm⁻¹, moving the atoms mostly perpendicular to c, with 61% of its kinetic energy on Se (34% on Se2 and 27% on Se1) and 37% on Nb. Under 40 cm⁻¹ the fit can be off by tens of cm⁻¹, and can hide a weak instability. A mode can be low because its atoms are heavy, so these shares needn't show which atom is held most loosely.", "At 600 K its phonons are strongly damped. Heat then also shifts their frequencies, which is left out, and can change the value by a third or more.", "A separate calculation of its harmonic spectrum, by frozen waves, found no imaginary mode at its own wavevectors.", "The remaining notes are on the crystal's structure and ground state.", "At its size, the gap in r²SCAN is typically 20 to 40% too narrow, by our tests, and can be under half the real one."]}, "run_times": {"this_property": ["Drawing of randomly displaced supercells: 1 s on 4 vCPUs (AMD EPYC).", "r²SCAN single point, 88 runs: from 6 s (40 atoms, 12 k-points) to 33 s (40 atoms, 24 k-points) on 16 vCPUs, summing to 23 min.", "r²SCAN single point, 24 runs (24 atoms): from 38 s (18 k-points) to 56 s (20 k-points) on 4 vCPUs (Intel Xeon), summing to 19 min.", "r²SCAN DFPT permittivity and Born charges with their ground state (8 atoms, 225 k-points, further k-points of its own for the field's response): 30 s on 16 vCPUs (Intel Xeon).", "phono3py and FourPhonon, phonon Boltzmann transport with three-phonon scattering and randomly sampled four-phonon processes, after a fit of force constants to given forces (8 atoms, 1,445 three-phonon q-points): 4.7 min on 16 vCPUs (Intel Xeon).", "Together these used 8.9 vCPU-hours."]}}